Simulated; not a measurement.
{"material": "KNbO₃/CaHfO₃ on DyScO₃(001)", "family": "junctions of perovskite oxides", "design": {"substrate": "DyScO3", "face": "001", "first": "KNbO3", "second": "CaHfO3"}, "junction": "KNbO₃/CaHfO₃ on DyScO₃(001)", "structure": "perovskite", "substrate": "DyScO₃", "face": "(001)", "method": {"program": "dft", "version": "0.2.0 for most permittivities and relaxations of superlattices", "settings": "PAW at 520 eV. Each layer is relaxed in r²SCAN as a strained bulk crystal. Its band edges are those of a dielectric-dependent hybrid, which is PBE0 with its share of exact exchange set once to the inverse of the layer's electronic permittivity in r²SCAN. r²SCAN adds the shifts from a finer k-mesh and from spin–orbit coupling. The potentials at the atoms of an r²SCAN superlattice line up the two layers, whose middles are held while the interfaces relax, and the barriers are the mean of its two interfaces'."}, "check_against_measurements": {"summary": "The barrier for holes was compared with five measured junctions (Schafranek et al., 2011; Treske et al., 2015; Baniecki et al., 2017; Kim et al., 2019; Hoffmann et al., 2026), which are too few for a verdict. Two of the five are photoemission values that their authors think 0.3 and 0.4 eV too small, and two more junctions were left out since laboratories disagree. Its mean error was 0.58 eV in a value, more than the measured values' mean size of 0.34 eV, and 0.43 eV in a change between two junctions, which beats predicting no change (0.73 eV) only through one of the five. Two barriers calculated as 1.1 eV were measured as 0.16 and 0.30 eV, and one calculated as −0.54 eV as 0.15 eV. HSE06, which hadn't been chosen beforehand, did better on the same five, with 0.37 eV in a value and 0.16 eV in a change. The barrier for electrons did worse than predicting no change, with a mean error of 1.2 eV on six junctions, whose values were derived from valence offsets and gaps, or from tunnelling fits that their authors call underestimates (Kim et al., 2017 and 2019; Cho et al., 2021). Alloys and the gaps are unchecked.", "properties": {"barrier for holes": {"bar": "missed, with too few cases, an error in a change of 0.43 eV, against a bar of 0.35 and 0.73 for predicting no change, and an error in a value of 0.58 eV, against a bar of 0.17", "least_change_taken_as_resolved": "0.75 eV"}}, "failed": {"barrier for electrons": "an error in a change of 0.83 eV, against a bar of 0.13 and 0.27 for predicting no change"}}, "warnings": "An alloy is one small ordered cell, the interfaces are undoped, and the atoms don't vibrate. Whether a layer could be grown, or would relax its strain, separate or take another structure, is untested. Each bulk layer keeps a centre of inversion, so a ferroelectric is calculated unpolarised. The superlattice's free planes can polarise. In five junctions with a titanate, barring their moves in the plane changed the r²SCAN line-up by up to 0.05 eV. Relaxed in the DFT code's r²SCAN, eleven alloys' lattice constants lay from 0.1% below to 0.8% above the interpolated ones, so an alloy's strains can be out by that much. Two B cations in equal amounts are in rock-salt order, whose gap may be far from a random alloy's. The layers share an AO plane at one interface and a BO₂ plane at the other, and the barriers are the mean of the two. Those planes leave no charge even where the cations' valences differ, so any electron gas is left out.", "definitions": "The barrier for electrons is the second layer's conduction edge less the first's, and that for holes is the first's valence edge less the second's. Of the four methods, the last is the result, and the only one that the check against measurements speaks of. The substrate only sets the lattice in the plane. Strain is positive under tension, against a lattice that in an alloy is interpolated linearly between calculated ones.", "barriers_from_the_first_layer_into_the_second_eV": {"r²SCAN": {"electrons": 3.089, "holes": -0.134}, "HSE06": {"electrons": 3.291, "holes": -0.092}, "dielectric-dependent hybrid": {"electrons": 3.471, "holes": 0.296}, "that hybrid with spin–orbit coupling": {"electrons": 3.485, "holes": 0.276}}, "calculated_alignment": "straddling (type I)", "layers": [{"material": "KNbO₃", "is_an_ordered_model_of_an_alloy": false, "strains_along_the_cell_vectors_in_the_plane_percent": [-1.5, -1.5], "principal_strains_in_the_plane_percent": [-1.5, -1.5], "strain_along_the_growth_percent": 0.59, "mean_bonds_A": {"Nb–O": 1.982}, "mean_B_O_B_angles_degrees": {"in the plane": 179.9, "across the plane": 179.9}, "electronic_permittivity_r2scan": 5.66, "share_of_exact_exchange": 0.177, "orbitals_of_the_edges_r2scan": {"valence": {"O 2p": 1.0}, "conduction": {"Nb 4d": 1.0}}, "gap_eV": {"r²SCAN": 1.985, "HSE06": 2.874, "dielectric-dependent hybrid": 3.001, "that hybrid with spin–orbit coupling": 2.956}, "structure_before_relaxing_A": {"symbols": ["O", "O", "O", "O", "O", "O", "O", "O", "O", "O", "O", "O", "Nb", "Nb", "Nb", "Nb", "K", "K", "K", "K"], "cell": [[5.567, 0.0, 0.0], [0.0, 5.567, 0.0], [0.0, 0.0, 8.064994]], "positions": [[1.252575, 1.530925, -0.201653], [4.036075, 1.252575, 0.201653], [1.530925, 4.314425, -0.201653], [4.314425, 4.036075, 0.201653], [0.27831, 0.0, 2.016248], [2.50519, 2.7835, 2.016248], [1.252575, 1.530925, 4.23415], [4.036075, 1.252575, 3.830843], [1.530925, 4.314425, 4.23415], [4.314425, 4.036075, 3.830843], [-0.27831, 0.0, 6.048745], [3.06181, 2.7835, 6.048745], [0.0, 0.0, 0.0], [2.7835, 2.7835, 0.0], [0.0, 0.0, 4.032497], [2.7835, 2.7835, 4.032497], [2.7835, 0.0, 2.016248], [0.0, 2.7835, 2.016248], [2.7835, 0.0, 6.048745], [0.0, 2.7835, 6.048745]]}, "structure_after_relaxing_A": {"symbols": ["O", "O", "O", "O", "O", "O", "O", "O", "O", "O", "O", "O", "Nb", "Nb", "Nb", "Nb", "K", "K", "K", "K"], "cell": [[5.567, 0.0, 0.0], [0.0, 5.567, 0.0], [0.0, 0.0, 8.039126]], "positions": [[1.390436, 1.39305, 8.038297], [4.173936, 1.39045, 0.000829], [1.393064, 4.17655, 8.038297], [4.176564, 4.17395, 0.000829], [0.000882, 0.000105, 2.009781], [2.782618, 2.783605, 2.009781], [1.390436, 1.39305, 4.020391], [4.173936, 1.39045, 4.018734], [1.393064, 4.17655, 4.020391], [4.176564, 4.17395, 4.018734], [5.566118, -0.000105, 6.029344], [2.784382, 2.783395, 6.029344], [0.0, -0.0, -0.0], [2.7835, 2.7835, -0.0], [0.0, -0.0, 4.019563], [2.7835, 2.7835, 4.019563], [2.783458, -8e-05, 2.009781], [4.2e-05, 2.78342, 2.009781], [2.783542, 8e-05, 6.029344], [-4.2e-05, 2.78358, 6.029344]]}}, {"material": "CaHfO₃", "is_an_ordered_model_of_an_alloy": false, "strains_along_the_cell_vectors_in_the_plane_percent": [-1.31, -1.31], "principal_strains_in_the_plane_percent": [-1.31, -1.31], "strain_along_the_growth_percent": 0.76, "mean_bonds_A": {"Hf–O": 2.072}, "mean_B_O_B_angles_degrees": {"in the plane": 145.7, "across the plane": 146.9}, "electronic_permittivity_r2scan": 4.09, "share_of_exact_exchange": 0.244, "orbitals_of_the_edges_r2scan": {"valence": {"O 2p": 0.98, "Hf 5p": 0.007, "Hf 4f": 0.01}, "conduction": {"O 2p": 0.037, "Hf 5d": 0.962}}, "gap_eV": {"r²SCAN": 4.941, "HSE06": 6.073, "dielectric-dependent hybrid": 6.768, "that hybrid with spin–orbit coupling": 6.717}, "structure_before_relaxing_A": {"symbols": ["O", "O", "O", "O", "O", "O", "O", "O", "O", "O", "O", "O", "Hf", "Hf", "Hf", "Hf", "Ca", "Ca", "Ca", "Ca"], "cell": [[5.567, 0.0, 0.0], [0.0, 5.567, 0.0], [0.0, 0.0, 8.040453]], "positions": [[1.252575, 1.530925, -0.201026], [4.036075, 1.252575, 0.201026], [1.530925, 4.314425, -0.201026], [4.314425, 4.036075, 0.201026], [0.27833, 0.0, 2.010113], [2.50517, 2.7835, 2.010113], [1.252575, 1.530925, 4.221252], [4.036075, 1.252575, 3.819201], [1.530925, 4.314425, 4.221252], [4.314425, 4.036075, 3.819201], [-0.27833, 0.0, 6.03034], [3.06183, 2.7835, 6.03034], [0.0, 0.0, 0.0], [2.7835, 2.7835, 0.0], [0.0, 0.0, 4.020227], [2.7835, 2.7835, 4.020227], [2.7835, 0.0, 2.010113], [0.0, 2.7835, 2.010113], [2.7835, 0.0, 6.03034], [0.0, 2.7835, 6.03034]]}, "structure_after_relaxing_A": {"symbols": ["O", "O", "O", "O", "O", "O", "O", "O", "O", "O", "O", "O", "Hf", "Hf", "Hf", "Hf", "Ca", "Ca", "Ca", "Ca"], "cell": [[5.567, 0.0, 0.0], [0.0, 5.567, 0.0], [0.0, 0.0, 8.037803]], "positions": [[1.092413, 1.688371, 7.600612], [3.875913, 1.095129, 0.43719], [1.691087, 4.471871, 7.600612], [4.474587, 3.878629, 0.43719], [0.562107, 0.201709, 2.009451], [2.221393, 2.985209, 2.009451], [1.092413, 1.688371, 4.456092], [3.875913, 1.095129, 3.581711], [1.691087, 4.471871, 4.456092], [4.474587, 3.878629, 3.581711], [5.004893, -0.201709, 6.028352], [3.345607, 2.581791, 6.028352], [0.0, 0.0, 0.0], [2.7835, 2.7835, 0.0], [0.0, 0.0, 4.018901], [2.7835, 2.7835, 4.018901], [2.840571, -0.255169, 2.009451], [-0.057071, 2.528331, 2.009451], [2.726429, 0.255169, 6.028352], [0.057071, 3.038669, 6.028352]]}}], "superlattice": {"thicknesses_A": {"CaHfO₃": 22.1, "KNbO₃": 26.1}, "atoms_held": [1, 3, 6, 8, 11, 14, 17, 20, 23, 26, 29, 31, 34, 36, 39, 42, 45, 48, 51, 53, 56, 59, 63, 66, 70, 73, 76, 79, 82, 85, 89, 92, 95, 98, 102, 105, 108, 111, 115, 118], "structure_before_relaxing_A": {"symbols": ["O", "O", "O", "O", "O", "O", "O", "O", "O", "O", "O", "O", "O", "O", "O", "O", "O", "O", "O", "O", "O", "O", "O", "O", "O", "O", "O", "O", "O", "O", "O", "O", "O", "Hf", "Hf", "Hf", "Hf", "Hf", "Hf", "Hf", "Hf", "Hf", "Hf", "Hf", "Ca", "Ca", "Ca", "Ca", "Ca", "Ca", "Ca", "Ca", "Ca", "Ca", "Ca", "O", "O", "O", "O", "O", "O", "O", "O", "O", "O", "O", "O", "O", "O", "O", "O", "O", "O", "O", "O", "O", "O", "O", "O", "O", "O", "O", "O", "O", "O", "O", "O", "O", "O", "O", "O", "O", "O", "O", "Nb", "Nb", "Nb", "Nb", "Nb", "Nb", "Nb", "Nb", "Nb", "Nb", "Nb", "Nb", "Nb", "K", "K", "K", "K", "K", "K", "K", "K", "K", "K", "K", "K", "K"], "cell": [[5.567, 0.0, 0.0], [0.0, 5.567, 0.0], [0.0, 0.0, 48.231118]], "positions": [[1.092413, 1.688371, 47.793927], [1.092413, 1.688371, 7.600612], [1.092413, 1.688371, 15.638415], [3.875913, 1.095129, 8.474993], [3.875913, 1.095129, 16.512796], [1.691087, 4.471871, 47.793927], [1.691087, 4.471871, 7.600612], [1.691087, 4.471871, 15.638415], [4.474587, 3.878629, 8.474993], [4.474587, 3.878629, 16.512796], [0.562107, 0.201709, 2.009451], [0.562107, 0.201709, 10.047254], [0.562107, 0.201709, 18.085057], [2.221393, 2.985209, 2.009451], [2.221393, 2.985209, 10.047254], [2.221393, 2.985209, 18.085057], [1.092413, 1.688371, 4.456092], [1.092413, 1.688371, 12.493895], [1.092413, 1.688371, 20.531698], [3.875913, 1.095129, 3.581711], [3.875913, 1.095129, 11.619514], [3.875913, 1.095129, 19.657317], [1.691087, 4.471871, 4.456092], [1.691087, 4.471871, 12.493895], [1.691087, 4.471871, 20.531698], [4.474587, 3.878629, 3.581711], [4.474587, 3.878629, 11.619514], [4.474587, 3.878629, 19.657317], [5.004893, 5.365291, 6.028352], [5.004893, 5.365291, 14.066155], [3.345607, 2.581791, 6.028352], [3.345607, 2.581791, 14.066155], [3.345607, 2.581791, 22.103958], [-0.0, 0.0, 0.0], [-0.0, 0.0, 8.037803], [-0.0, 0.0, 16.075606], [2.7835, 2.7835, 8.037803], [2.7835, 2.7835, 16.075606], [-0.0, 0.0, 4.018901], [-0.0, 0.0, 12.056704], [-0.0, 0.0, 20.094507], [2.7835, 2.7835, 4.018901], [2.7835, 2.7835, 12.056704], [2.7835, 2.7835, 20.094507], [2.840571, 5.311831, 2.009451], [2.840571, 5.311831, 10.047254], [2.840571, 5.311831, 18.085057], [5.509929, 2.528331, 2.009451], [5.509929, 2.528331, 10.047254], [5.509929, 2.528331, 18.085057], [2.726429, 0.255169, 6.028352], [2.726429, 0.255169, 14.066155], [0.057071, 3.038669, 6.028352], [0.057071, 3.038669, 14.066155], [0.057071, 3.038669, 22.103958], [1.390436, 1.39305, 24.112911], [1.390436, 1.39305, 32.152037], [1.390436, 1.39305, 40.191163], [4.173936, 1.39045, 24.114569], [4.173936, 1.39045, 32.153695], [4.173936, 1.39045, 40.192821], [4.173936, 1.39045, 0.000829], [1.393064, 4.17655, 24.112911], [1.393064, 4.17655, 32.152037], [1.393064, 4.17655, 40.191163], [4.176564, 4.17395, 24.114569], [4.176564, 4.17395, 32.153695], [4.176564, 4.17395, 40.192821], [4.176564, 4.17395, 0.000829], [0.000882, 0.000105, 26.123521], [0.000882, 0.000105, 34.162647], [0.000882, 0.000105, 42.201773], [2.782618, 2.783605, 26.123521], [2.782618, 2.783605, 34.162647], [2.782618, 2.783605, 42.201773], [1.390436, 1.39305, 28.134131], [1.390436, 1.39305, 36.173257], [1.390436, 1.39305, 44.212383], [4.173936, 1.39045, 28.132474], [4.173936, 1.39045, 36.1716], [4.173936, 1.39045, 44.210726], [1.393064, 4.17655, 28.134131], [1.393064, 4.17655, 36.173257], [1.393064, 4.17655, 44.212383], [4.176564, 4.17395, 28.132474], [4.176564, 4.17395, 36.1716], [4.176564, 4.17395, 44.210726], [5.566118, 5.566895, 22.103958], [5.566118, 5.566895, 30.143084], [5.566118, 5.566895, 38.18221], [5.566118, 5.566895, 46.221336], [2.784382, 2.783395, 30.143084], [2.784382, 2.783395, 38.18221], [2.784382, 2.783395, 46.221336], [0.0, 0.0, 24.11374], [0.0, 0.0, 32.152866], [0.0, 0.0, 40.191992], [2.7835, 2.7835, 24.11374], [2.7835, 2.7835, 32.152866], [2.7835, 2.7835, 40.191992], [2.7835, 2.7835, 0.0], [0.0, 0.0, 28.133303], [0.0, 0.0, 36.172429], [0.0, 0.0, 44.211555], [2.7835, 2.7835, 28.133303], [2.7835, 2.7835, 36.172429], [2.7835, 2.7835, 44.211555], [2.783458, 5.56692, 26.123521], [2.783458, 5.56692, 34.162647], [2.783458, 5.56692, 42.201773], [4.2e-05, 2.78342, 26.123521], [4.2e-05, 2.78342, 34.162647], [4.2e-05, 2.78342, 42.201773], [2.783542, 8e-05, 22.103958], [2.783542, 8e-05, 30.143084], [2.783542, 8e-05, 38.18221], [2.783542, 8e-05, 46.221336], [5.566958, 2.78358, 30.143084], [5.566958, 2.78358, 38.18221], [5.566958, 2.78358, 46.221336]]}, "structure_after_relaxing_A": {"symbols": ["O", "O", "O", "O", "O", "O", "O", "O", "O", "O", "O", "O", "O", "O", "O", "O", "O", "O", "O", "O", "O", "O", "O", "O", "O", "O", "O", "O", "O", "O", "O", "O", "O", "Hf", "Hf", "Hf", "Hf", "Hf", "Hf", "Hf", "Hf", "Hf", "Hf", "Hf", "Ca", "Ca", "Ca", "Ca", "Ca", "Ca", "Ca", "Ca", "Ca", "Ca", "Ca", "O", "O", "O", "O", "O", "O", "O", "O", "O", "O", "O", "O", "O", "O", "O", "O", "O", "O", "O", "O", "O", "O", "O", "O", "O", "O", "O", "O", "O", "O", "O", "O", "O", "O", "O", "O", "O", "O", "O", "Nb", "Nb", "Nb", "Nb", "Nb", "Nb", "Nb", "Nb", "Nb", "Nb", "Nb", "Nb", "Nb", "K", "K", "K", "K", "K", "K", "K", "K", "K", "K", "K", "K", "K"], "cell": [[5.567, 0.0, 0.0], [0.0, 5.567, 0.0], [0.0, 0.0, 48.231118]], "positions": [[1.154647, 1.709807, 48.155006], [1.092413, 1.688371, 7.600612], [1.0898, 1.68345, 15.615069], [3.875913, 1.095129, 8.474993], [3.844783, 1.077278, 16.484015], [1.707821, 4.444863, 48.162674], [1.691087, 4.471871, 7.600612], [1.675361, 4.468719, 15.64842], [4.474587, 3.878629, 8.474993], [4.465969, 3.882034, 16.541523], [0.480247, 0.175218, 2.042774], [0.562107, 0.201709, 10.047254], [0.525574, 0.248303, 18.072266], [2.315452, 2.935395, 2.014919], [2.221393, 2.985209, 10.047254], [2.236431, 2.933723, 18.068464], [1.090761, 1.676286, 4.453912], [1.092413, 1.688371, 12.493895], [0.971024, 1.796102, 20.503018], [3.83337, 1.044681, 3.615493], [3.875913, 1.095129, 11.619514], [3.878522, 1.136945, 19.641263], [1.687222, 4.457484, 4.441362], [1.691087, 4.471871, 12.493895], [1.673843, 4.491383, 20.236983], [4.509379, 3.831277, 3.616809], [4.474587, 3.878629, 11.619514], [4.441384, 3.9047, 19.826043], [4.994103, 5.355929, 6.041539], [5.004893, 5.365291, 14.066155], [3.350728, 2.573323, 6.035421], [3.345607, 2.581791, 14.066155], [3.132239, 2.784107, 22.184617], [0.014244, -0.026292, 0.045623], [0.0, 0.0, 8.037803], [-0.01887, 0.015275, 16.065675], [2.7835, 2.7835, 8.037803], [2.77895, 2.781224, 16.065474], [-0.024156, -0.004396, 4.047621], [0.0, 0.0, 12.056704], [0.020359, 0.029224, 20.053713], [2.800256, 2.774774, 4.036596], [2.7835, 2.7835, 12.056704], [2.714534, 2.763931, 20.066329], [2.792261, 5.327847, 1.980202], [2.840571, 5.311831, 10.047254], [2.80229, 5.312569, 18.099705], [5.539079, 2.554823, 1.983797], [5.509929, 2.528331, 10.047254], [5.483276, 2.575535, 18.152132], [2.717244, 0.251447, 6.021173], [2.726429, 0.255169, 14.066155], [0.060572, 3.034591, 6.025389], [0.057071, 3.038669, 14.066155], [-0.046094, 3.032363, 22.123317], [1.267275, 1.514398, 23.936707], [1.390436, 1.39305, 32.152037], [1.383234, 1.436455, 40.183458], [4.074282, 1.27803, 24.222534], [4.173936, 1.39045, 32.153695], [4.184382, 1.436013, 40.19681], [3.934004, 1.242271, 0.381849], [1.448124, 4.205689, 24.017102], [1.393064, 4.17655, 32.152037], [1.410419, 4.212347, 40.182037], [4.295144, 4.056182, 24.238113], [4.176564, 4.17395, 32.153695], [4.160379, 4.211356, 40.196037], [4.359817, 3.952485, 0.399765], [0.094286, 0.008549, 26.136105], [0.000882, 0.000105, 34.162647], [0.022006, 0.011176, 42.17802], [2.738768, 2.765515, 26.134824], [2.782618, 2.783605, 34.162647], [2.763228, 2.798112, 42.211331], [1.438395, 1.374266, 28.17098], [1.390436, 1.39305, 36.173257], [1.408549, 1.383781, 44.236919], [4.221966, 1.405773, 28.123254], [4.173936, 1.39045, 36.1716], [4.16874, 1.388813, 44.1631], [1.430012, 4.180646, 28.164167], [1.393064, 4.17655, 36.173257], [1.388141, 4.162018, 44.23913], [4.212219, 4.169127, 28.112388], [4.176564, 4.17395, 36.1716], [4.185577, 4.167233, 44.16473], [5.382899, 5.412457, 22.199549], [5.567919, 5.564041, 30.145858], [5.566118, 5.566895, 38.18221], [5.475344, 5.571483, 46.177772], [2.807802, 2.784123, 30.14896], [2.784382, 2.783395, 38.18221], [2.900405, 2.78723, 46.26025], [-0.018435, 0.105328, 24.119149], [0.0, 0.0, 32.152866], [0.00199, -0.057789, 40.216687], [2.814061, 2.877484, 24.115974], [2.7835, 2.7835, 32.152866], [2.782594, 2.728913, 40.160811], [2.725694, 2.77357, -0.008482], [-0.055221, 0.004304, 28.140351], [0.0, 0.0, 36.172429], [-0.002602, 0.090059, 44.248679], [2.72025, 2.784649, 28.141196], [2.7835, 2.7835, 36.172429], [2.793207, 2.87145, 44.161968], [2.779251, 5.571454, 26.160985], [2.783458, 5.56692, 34.162647], [2.784769, 5.585178, 42.191221], [0.003897, 2.798458, 26.164253], [4.2e-05, 2.78342, 34.162647], [0.003232, 2.795665, 42.191494], [2.764902, 0.102369, 22.13582], [2.776978, -0.000639, 30.155458], [2.783542, 8e-05, 38.18221], [2.783118, 0.058043, 46.167329], [5.558174, 2.784159, 30.153412], [5.566958, 2.78358, 38.18221], [5.566308, 2.842883, 46.167388]]}}, "run_times": ["r²SCAN relaxation of a strained layer in the DFT code, 4 runs (20 atoms): 15 to 63 s each on 16 vCPUs (AMD EPYC, Intel Xeon).", "r²SCAN bands and permittivity of a strained layer in the DFT code, 2 runs (20 atoms): 83 to 97 s each on 16 vCPUs (AMD EPYC).", "r²SCAN, HSE06, dielectric-dependent hybrid and spin–orbit levels of a strained layer in the DFT code, 2 runs (20 atoms): 114 to 169 s each on 16 vCPUs (AMD EPYC).", "r²SCAN relaxation of the superlattice (120 atoms): 464 s on 16 vCPUs (AMD EPYC)."]}